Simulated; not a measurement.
{"formula": "YPb2", "space_group": "Cmcm", "property": "optical response and colour of a metal", "method": {"name": "r²SCAN", "program": "dft", "known_error": "In our tests on 21 metals, its reflectance near 633 nm missed the measured one by 4 percentage points in the median, but by 19 to 28 in copper, TiN and AuAl₂, and in an earlier test by 38 in VN."}, "notes": ["The spectrum is that of independent particles, without local fields or spin–orbit coupling. The free electrons' damping isn't calculated, but taken as 0.1 eV. The transitions between bands are smeared by 0.1 eV, and their lifetimes, which would smooth peaks and dips, are left out.", "A reflectance is a flat surface's at normal incidence, and the colour is that of its mirror reflection in daylight. They and ε are means over polarisations. The film is free-standing and has that mean ε, and the sunlight is AM1.5G. The sphere is far smaller than the wavelength, and a value for a range is a mean over photon energy. The dip is the lowest clear local minimum from 390 to 750 nm, and its place is only rough.", "The lowest plasmon is taken as the first energy at which ε₁ rises through zero with an ε₂ under 2, or under 5 if that zero is sharp. The strongest peak of energy loss can lie far higher. Over 8 eV ε₁ often grazes zero, so the plasmon can be many eV wide, and another zero could have counted. Its energy hasn't been tested against measurement."], "caution": "The crystal's structure or ground state is in some doubt; see the notes after the results.", "structure": {"cell": {"a": 4.515, "b": 16.888, "c": 4.49}, "sites": [["Y", "4c", 0, 0.0971, 0.25], ["Pb", "4c", 0, 0.4343, 0.25], ["Pb", "4c", 0, 0.7484, 0.25]], "relaxed_in": "r²SCAN", "starting_structure": "a measured one from the Crystallography Open Database"}, "values": {"unscreened_plasma_energy_of_free_electrons_eV": 5.28, "least_unscreened_plasma_energy_over_polarisations_eV": 4.4, "polarisation_of_plasmon_and_onset": "along c", "lowest_plasmon_eV": 13.5, "interband_onset_eV": null, "reflectance_percent": {"450 nm": 56, "550 nm": 57, "633 nm": 61, "650 nm": 63}, "permittivity_at_633_nm": {"ε1": -7.0, "ε2": 18}, "dip_in_reflectance": {"wavelength_nm": 400, "reflectance_percent": 52}, "interband_ε2": {"0.5 eV": 92, "0.75 eV": 52, "1 eV": 34, "1.25 eV": 25, "1.5 eV": 23, "2 eV": 17, "3 eV": 13, "5 eV": 6.4}, "plasmonic_quality_−ε1/ε2_at_633_nm": 0.4, "colour_CIELAB": {"L*": 80, "a*": 1, "b*": 2, "C*": 2}, "sunlight_absorbed_by_an_opaque_piece_percent": 34, "daylight_through_a_10_nm_film_percent": 25, "width_of_hyperbolic_range_eV": 0.0, "absorption_of_a_small_sphere_in_water_um2_per_um3": {"400 to 700 nm": 17, "700 to 1350 nm": 4.5}, "mean_interband_ε2_from_800_to_2500_nm": 41}, "ground_state": {"method": "r²SCAN", "program": "dft", "energy_above_hull_meV_per_atom": 0, "magnetic_order": "none"}, "notes_on_the_results": {"notes": ["The free electrons' plasma energy is 5.28 eV (5.0 along a, 4.4 along b and 6.2 along c). The plasmon is given for light polarised along c, where the crystal conducts best. With the transitions between bands, the lowest plasmon lies at 13.50 eV, where that polarisation's ε₁ rises through zero and ε₂, with the free electrons' part, is 0.30.", "For light polarised along c, the ε₂ of the transitions between bands is already over 1 at 0.3 eV, the lowest energy that is looked at, so no onset is given. A clear window, in which it stays under 1 just above the plasmon, is looked for only where the plasmon lies under 5 eV.", "At 633 nm, depending on the polarisation, it reflects 65% along a, 61% along b and 57% along c, a contrast of 7 points by the unrounded values.", "The absorption of a small sphere of it in water has no strong, clear peak between 0.5 and 5 eV, but rises to 83 μm² per μm³ by 5 eV. The sphere's plasmon needs ε₁ near −3.5 and a small ε₂.", "The remaining notes are on the crystal's structure and ground state.", "Learned potentials relaxed some other structures of this formula and put them higher, and DFT didn't calculate them, so one may still be lower.", "Spin–orbit coupling takes the ground state's density of states at the Fermi level from 0.45 to 0.55 per eV per atom."]}, "run_times": {"this_property": ["r²SCAN single point with independent-particle optics (6 atoms, 384 k-points, 57 empty bands): 15 min on 4 vCPUs (AMD EPYC)."]}}